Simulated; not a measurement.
{"formula": "Ag2SnSe3", "space_group": "Imm2", "property": "optical response and colour of a metal", "method": {"name": "r²SCAN+rVV10", "program": "dft", "known_error": "In our tests on 21 metals, its reflectance near 633 nm missed the measured one by 4 percentage points in the median, but by 19 to 28 in copper, TiN and AuAl₂, and in an earlier test by 38 in VN."}, "notes": ["The spectrum is that of independent particles, without local fields or spin–orbit coupling. The free electrons' damping isn't calculated, but taken as 0.1 eV. The transitions between bands are smeared by 0.1 eV, and their lifetimes, which would smooth peaks and dips, are left out.", "A reflectance is a flat surface's at normal incidence, and the colour is that of its mirror reflection in daylight. They and ε are means over polarisations. The film is free-standing and has that mean ε, and the sunlight is AM1.5G. The sphere is far smaller than the wavelength, and a value for a range is a mean over photon energy. The dip is the lowest clear local minimum from 390 to 750 nm, and its place is only rough.", "r²SCAN+rVV10 puts the filled d bands of Ag too high, so any transitions from them begin too low, in a true metal by some tenths of an eV.", "The remaining notes are on the crystal's structure and ground state.", "r²SCAN+rVV10 puts Cu's and Ag's filled d levels too high, so such a compound's gap is typically 0.6 to 1.1 eV too narrow, and can close."], "caution": "Some of these results are doubtful; see the notes after them.", "values": {"unscreened_plasma_energy_of_free_electrons_eV": null, "polarisation_of_plasmon_and_onset": "none, as they are those of the mean ε", "lowest_plasmon_eV": null, "interband_onset_eV": null, "reflectance_percent": {"450 nm": 24, "550 nm": 25, "633 nm": 27, "650 nm": 27}, "permittivity_at_633_nm": {"ε1": 7.4, "ε2": 4.9}, "dip_in_reflectance": {"wavelength_nm": 480, "reflectance_percent": 23}, "interband_ε2": {"0.5 eV": 3.7, "0.75 eV": 3.9, "1 eV": 5.2, "1.25 eV": 5.8, "1.5 eV": 4.6, "2 eV": 4.9, "3 eV": 4.1, "5 eV": 6.4}, "colour_CIELAB": {"L*": 57, "a*": 3, "b*": 2, "C*": 4}, "sunlight_absorbed_by_an_opaque_piece_percent": 73, "daylight_through_a_10_nm_film_percent": 60, "width_of_hyperbolic_range_eV": 0.0, "absorption_of_a_small_sphere_in_water_um2_per_um3": {"400 to 700 nm": 8.2, "700 to 1350 nm": 4.3}, "mean_interband_ε2_from_800_to_2500_nm": 4.7}, "structure": {"cell": {"a": 4.211, "b": 12.637, "c": 6.164}, "sites": [["Ag", "4d", 0, 0.3357, 0], ["Sn", "2a", 0, 0, 0.0333], ["Se", "2b", 0, 0.5, 0.2702], ["Se", "4d", 0, 0.1678, 0.2505]], "relaxed_in": "r²SCAN+rVV10", "starting_structure": "a calculated one from the Open Quantum Materials Database"}, "ground_state": {"method": "r²SCAN+rVV10", "program": "dft", "energy_above_hull_meV_per_atom": 34, "magnetic_order": "none"}, "notes_on_the_results": {"notes": ["In this method it is a semimetal, whose few free carriers depend on how the Fermi level is smeared. Their plasma energy comes out about 0.4 eV (0.6 along a, 0.2 along b and 0.3 along c), which is too rough to count as a value, and the plasmon gets none either.", "Up to 8 eV, the mean ε₂ of the transitions between bands has local peaks of 5.9 at 1.2 eV, 7.8 at 3.8 eV, 8.0 at 4.6 eV and 7.4 at 6.1 eV. It is already over 1 at 0.3 eV, the lowest energy that is looked at, so no onset is given.", "At 633 nm, depending on the polarisation, it reflects 25% along a, 28% along b and 28% along c, a contrast of 3 points.", "Between 0.5 and 5 eV, a small sphere of it in water absorbs with its most prominent peak at 2.27 eV, where its cross-section for each volume is 9.5 μm² per μm³ and ε is 4.8 + 4.9i for the polarisation that absorbs most. By 5 eV that cross-section has risen further, to 42. The sphere's plasmon needs ε₁ near −3.5 and a small ε₂.", "From 7.13 eV to 7.58 eV, ε₁ is negative for one polarisation and positive for another, and that is the widest of several such stretches. But to count as hyperbolic it has to be larger in size than ε₂ in both, and no such range is 0.05 eV wide. Within that stretch it comes nearest at 7.20 eV, where ε is −0.62 + 7.1i along a, 0.46 + 6.0i along b and −0.27 + 6.1i along c.", "The remaining notes are on the crystal's structure and ground state.", "Another structure of this formula, one built by analogy in space group Cc, lies 16 meV per atom below the crystal."]}, "run_times": {"this_property": ["r²SCAN+rVV10 single point with independent-particle optics (6 atoms, 360 k-points, 46 empty bands): 15 min on 4 vCPUs (Intel Xeon)."]}}